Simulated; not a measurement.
{"property": "core-level binding energies and their shifts (XPS)", "surface": "α-cristobalite SiO₂(101) with 4.9 single silanols per nm²", "species": "What this step leaves on the surface.", "step": "Co-reactant's ligand exchange, on α-cristobalite SiO₂(101) with 4.9 single silanols per nm²: first MoCl₅ binds at O–H and loses Cl as HCl; then H₂O replaces the grafted group's Cl with OH, releasing HCl; and in this step H₂O replaces the grafted group's Cl with OH, releasing HCl", "equation": "O–MoCl₃(OH)* + H₂O → O–MoCl₂(OH)₂* + HCl", "notation": "A star marks what is bound to the surface. The atoms before a grafted atom count the surface's hydrogens that its ligands have taken, and it may be bonded to more.", "molecules": ["MoCl₅, molybdenum pentachloride", "H₂O, water", "HCl, hydrogen chloride"], "structure_from": "r²SCAN+rVV10 in our DFT code relaxed it, after a search with a learned potential. Nothing here shows that the step occurs, and the product may have lower forms.", "series": ["Core levels after a step on α-cristobalite SiO₂(101) with 4.9 single silanols per nm²: first MCl₅ binds at O–H and loses Cl as HCl; then H₂O replaces the grafted group's Cl with OH, releasing HCl; and in this step H₂O replaces the grafted group's Cl with OH, releasing HCl, changing the central atom M", "Core levels after a step on α-cristobalite SiO₂(101) with 4.9 single silanols per nm²: H₂O replaces one Cl of grafted MoCl₅ after another, changing the number of ligands already replaced"], "slab": "The slab was cut from the bulk crystal, with two sheets of tetrahedra. Its lowest layers are held at the bulk's places, and their cut bonds are capped with H. Its top was annealed with the learned potential PET-MAD-S 1.6, and r²SCAN+rVV10 then chose among several forms. Here its cell has 66 O, 32 Si, 17 H, Mo and 2 Cl in all, on 1.63 nm², which makes 0.61 of the added species per nm².", "definition": "A binding energy is the energy that takes one electron out of that atom's core shell, with the other electrons relaxed and the nuclei held, as in the main line of an X-ray photoelectron spectrum (XPS). It counts from the clean face's vacuum level, with the substrate's own lines held where they are on the clean face, as spectra are aligned in practice. A measured spectrum counts from the sample's Fermi level, and so lies several eV lower, so it's the distances between the lines here, the substrate's included, that compare with one. A shift is this line less the other, so that a positive one is a higher binding energy. Its initial-state part is the change in the depth of the shell's Kohn–Sham level without a hole, and its final-state part is the rest, which is negative where the hole is better screened. Satellites, multiplets and vibrations are left out.", "method": "Plane-wave PAW DFT in VASP 6.6.1, in r²SCAN, HSE06 and PBEsol, all on that one structure, with a cutoff of 450 eV, real-space projectors, Gaussian smearing of 0.05 eV, the Γ point, and the Coulomb kernel cut off across the vacuum. The PAW files are O, Si_GW, H, Mo_sv and Cl_GW. Each energy is the difference of two self-consistent total energies, with and without the hole (ΔSCF). The hole is spherical and has no spin, and the rest of the core is frozen. The runs are spin-polarised, with the total moment held at 1 μB. The electron leaves the slab. Our own classical correction turns the thin slab, with a hole in every cell, into a thick solid with one hole. It treats the hole as a charge in a layered dielectric (after Komsa and Pasquarello, Phys. Rev. Lett. 110, 095505, 2013), whose permittivity is the slab's own answer to a field in r²SCAN. With a hole the bands' fillings are held, with few or no empty bands, so VASP's warnings of too few bands and of their order are expected. The energy is minimised until a step gains under 3 meV, or for at most 21 steps (twice, if those still gain over 30), in PBEsol from the ground state's orbitals, and then in each other functional from the last one's. That aims at the state which grows out of the ground state, though where the hole pulls an empty level down, electrons can drift into it. Charges are Bader's, from critic2, and count the hole's own. They're only a rough guide to a shift, since a hole makes its atom's basin swell, and the border between two atoms of one element moves easily. So a species' gain of Bader electrons overstates what the hole draws from the slab, most of all where its atom is bonded to the surface. A bond here is a distance within about 0.4 Å of the sum of two covalent radii.", "scale": "", "known_errors": "Our lab check was on OH, water and small molecules on oxides, half of them on TiO₂. r²SCAN missed 14 measured shifts between two lines of one element in one sample by 0.30 eV on average, or 11% of their mean size (HSE06 by 0.31 eV and PBEsol by 0.29 eV), and by 1.1 at most, and had the right sign in 14 of the 14 of 0.2 eV or more. It missed 4 distances between lines of unlike elements by 0.34 eV on average, or 0.16% (HSE06 by 0.26 eV and PBEsol by 0.53 eV), and by 0.5 at most. That met our own marks. It had no case like this one, with such a species on this sort of substrate, so these values' errors may be larger. A transition metal's own line in a compound is less sure: r²SCAN missed 6 measured shifts of Ti, Cr, Fe and Co between gases by 0.45 eV on average, or 18% (HSE06 by 0.30 eV). The scale of Mo is set in a metallic crystal, and carries over to other materials less well. On such scales r²SCAN's binding energies of gases were off from measurements by -0.1 to +0.1 eV for Sn, -1.2 to -0.3 eV for Ti, -1.1 to -0.3 eV for Cr, +0.3 to +0.4 eV for Fe and +0.2 to +0.9 eV for Co (at most 0.3%), and no other element was tested. A distance between such a line and another element's has that error too, and shifts between like compounds should be surer. On the molecules by which we chose the PAW files, r²SCAN's shifts differed on average from those of all-electron PySCF, whose whole core relaxes, by 0.17 eV for Mo (3%; 4 molecules; 0.04 eV in the final-state part alone), 0.09 eV for Cl (3%; 7 molecules; 0.03 eV in the final-state part alone), 0.03 eV for O (2%; 8 molecules; 0.05 eV in the final-state part alone) and 0.18 eV for Si (7%; 6 molecules; 0.11 eV in the final-state part alone). In tests on a few insulators and semiconductors, a line moved by 0.03 eV on average and 0.16 at most with the holes twice as far apart, at the same coverage (21 holes, in PBEsol); by 0.03 eV on average and 0.10 at most with a thicker slab (9 holes, in PBEsol); by 0.01 eV on average and 0.08 at most with a finer k-mesh (15 holes, in PBEsol); by 0.03 eV on average and 0.13 at most with a cutoff of 600 eV and exact projectors (9 holes, in r²SCAN). Between our thin slabs of one compound, the distance of the substrate's own lines from each other varies by up to about 0.4 eV (0.7 in SrTiO₃). No shift of a surface species from a free molecule was checked against measurements, and such a one also has the error of the face's vacuum level. The lines are for this coverage, and include the field of the species in the other cells. In three PBEsol tests outside metals, a quarter of the coverage moved a line by 0.14 to 0.37 eV, or 14 to 27% of the species' change to the vacuum level. A line also depends on its structure: bonds 0.02 Å shorter moved one molecule's Hf 4f by 0.22 eV.", "substrate": {"about": "Its own lines are of a hole on one atom near the clean slab's middle, which is only 4 Å under its outermost atoms, moved by their initial-state shifts to the mean of that element's atoms there.", "binding_energy_eV": {"Si 2p3/2": {"r²SCAN": 108.64, "HSE06": 108.69, "PBEsol": 108.4}, "O 1s": {"r²SCAN": 537.97, "HSE06": 537.95, "PBEsol": 537.94}}, "electronic_permittivity_in_the_slab's_middle_in_r²SCAN": 2.2, "change_of_the_vacuum_level_from_the_clean_face's_in_r²SCAN_eV": 0.12}, "lines": [{"line": "Mo 3d5/2", "atom": "Mo1", "which_is": "Mo in Cl2H2MoO2, bonded to 2 O and 2 Cl, and to O of the surface", "atoms_like_it_with_itself": 1, "bond_lengths_ang": {"O": [1.86, 1.88], "Cl": [2.27, 2.43], "surface O": [1.81]}, "height_over_the_clean_face's_outermost_heavy_atom_ang": 1.3, "doubt": "The atom has a moment, so its measured line is split by the hole's spin, and this is only about the mean of those parts. The functionals differ by over 1 eV, which is far more than usual.", "binding_energy_eV": {"r²SCAN": 238.48, "HSE06": 239.28, "PBEsol": 237.92}, "shifts": [{"from": "free Mo(CO)6's Mo bonded to 6 C", "eV": {"r²SCAN": 3.63, "HSE06": 4.43, "PBEsol": 3.13}, "initial-state_part_in_r²SCAN_eV": 3.88, "final-state_part_in_r²SCAN_eV": -0.25}], "in_r²SCAN": {"bader_charge_without_and_with_the_hole_e": [2.41, 2.15], "species'_gain_of_bader_electrons_with_the_hole": 0.39, "moment_without_and_with_the_hole_muB": [0.84, 0.78], "correction_for_the_hole's_images_already_included_eV": 2.18}}, {"line": "Cl 2p3/2", "atom": "Cl2", "which_is": "Cl in Cl2H2MoO2, bonded to Mo", "atoms_like_it_with_itself": 1, "bond_lengths_ang": {"Mo": [2.43]}, "hydrogen_bonds": ["accepted from O, 2.39 Å from the H", "accepted from O, 2.31 Å from the H"], "height_over_the_clean_face's_outermost_heavy_atom_ang": 1.9, "binding_energy_eV": {"r²SCAN": 204.6, "HSE06": 204.67, "PBEsol": 204.63}, "shifts": [{"from": "free HCl's Cl bonded to H", "eV": {"r²SCAN": -2.79, "HSE06": -2.72, "PBEsol": -2.76}, "initial-state_part_in_r²SCAN_eV": -0.49, "final-state_part_in_r²SCAN_eV": -2.3}], "in_r²SCAN": {"bader_charge_without_and_with_the_hole_e": [-0.62, 0.06], "species'_gain_of_bader_electrons_with_the_hole": 0.17, "correction_for_the_hole's_images_already_included_eV": 2.22}}, {"line": "Cl 2p3/2", "atom": "Cl3", "which_is": "Cl in Cl2H2MoO2, bonded to Mo", "atoms_like_it_with_itself": 1, "bond_lengths_ang": {"Mo": [2.27]}, "height_over_the_clean_face's_outermost_heavy_atom_ang": 3.1, "binding_energy_eV": {"r²SCAN": 205.19, "HSE06": 205.29, "PBEsol": 205.18}, "shifts": [{"from": "free HCl's Cl bonded to H", "eV": {"r²SCAN": -2.2, "HSE06": -2.1, "PBEsol": -2.21}, "initial-state_part_in_r²SCAN_eV": 0.14, "final-state_part_in_r²SCAN_eV": -2.34}], "in_r²SCAN": {"bader_charge_without_and_with_the_hole_e": [-0.47, 0.13], "species'_gain_of_bader_electrons_with_the_hole": 0.2, "correction_for_the_hole's_images_already_included_eV": 2.28}}, {"line": "O 1s", "atom": "O4", "which_is": "O in Cl2H2MoO2, bonded to H and Mo", "atoms_like_it_with_itself": 2, "bond_lengths_ang": {"H": [0.97], "Mo": [1.88]}, "height_over_the_clean_face's_outermost_heavy_atom_ang": 1.0, "binding_energy_eV": {"r²SCAN": 537.72, "HSE06": 537.73, "PBEsol": 537.71}, "shifts": [{"from": "the substrate's own line", "eV": {"r²SCAN": -0.26, "HSE06": -0.22, "PBEsol": -0.23}, "initial-state_part_in_r²SCAN_eV": 0.63, "final-state_part_in_r²SCAN_eV": -0.89}, {"from": "free H2O's O bonded to 2 H", "eV": {"r²SCAN": -2.18, "HSE06": -2.17, "PBEsol": -2.19}, "initial-state_part_in_r²SCAN_eV": 1.21, "final-state_part_in_r²SCAN_eV": -3.39}], "in_r²SCAN": {"bader_charge_without_and_with_the_hole_e": [-1.08, -0.74], "species'_gain_of_bader_electrons_with_the_hole": 0.19, "range_of_the_like_atoms'_initial-state_shifts_from_this_one_eV": [0.0, 0.16], "correction_for_the_hole's_images_already_included_eV": 2.18}}, {"line": "O 1s", "atom": "O5", "which_is": "surface O bonded to Si, and to Mo of the species", "atoms_like_it_with_itself": 1, "bond_lengths_ang": {"Si": [1.65], "species Mo": [1.81]}, "height_over_the_clean_face's_outermost_heavy_atom_ang": -0.3, "binding_energy_eV": {"r²SCAN": 538.25, "HSE06": 538.28, "PBEsol": 538.24}, "shifts": [{"from": "the substrate's own line", "eV": {"r²SCAN": 0.28, "HSE06": 0.33, "PBEsol": 0.3}, "initial-state_part_in_r²SCAN_eV": 1.34, "final-state_part_in_r²SCAN_eV": -1.06}], "in_r²SCAN": {"bader_charge_without_and_with_the_hole_e": [-1.28, -0.79], "correction_for_the_hole's_images_already_included_eV": 2.12}}], "agreement_of_the_functionals": {"shifts_whose_sign_they_agree_on": 6, "shifts_whose_sign_they_disagree_on": 0, "their_mean_span": "0.27 eV, or 14% of the shifts' mean size"}, "clean_face's_top_atoms'_binding_energies_in_r²SCAN_eV": ["O bonded to H and Si, 0.3 Å deep: 538.52", "O bonded to 2 Si, 1.3 Å deep: 538.13", "O bonded to 2 Si, 1.9 Å deep: 538.04", "O bonded to 2 Si, 2.9 Å deep: 537.98"], "structure": {"about": "In Å, with z along the outward normal. The atoms with lines are numbered, and the rest of the species and the slab's nearest atoms follow.", "cell_ang": [[12.857, 0.0, 0.0], [-2.052, 12.692, 0.0], [0.0, 0.0, 22.0]], "atoms": ["Mo1 0.00 0.00 0.00", "Cl2 2.02 1.18 0.65", "Cl3 0.24 -1.28 1.86", "O4 -1.71 -0.73 -0.27", "O5 0.78 -0.59 -1.53", "O -0.88 1.64 0.04", "H -0.30 2.41 -0.20", "H -1.96 -1.58 0.13", "Si 0.73 -1.11 -3.10", "O 0.74 3.38 -1.05", "H -2.40 2.25 -0.89", "H 1.54 3.05 -0.61", "H 3.83 0.19 -0.55", "O 1.62 -2.44 -3.16", "O 1.33 0.06 -4.02", "O -0.79 -1.48 -3.47", "O -2.85 2.77 -1.57", "O -3.27 -1.60 -2.60", "Si 0.92 3.89 -2.60", "O -2.09 0.74 -3.12", "O 4.39 -0.20 -1.23", "Si -2.26 -0.81 -3.56", "O -4.66 -3.17 -1.11", "Si 2.12 1.48 -4.06", "O -0.45 4.65 -2.99", "O 3.32 1.49 -2.99"]}, "run_times": ["the ground state of a slab in VASP, in PBEsol and then r²SCAN and then HSE06, with its answer to a field (118 atoms): 2,376 s on 16 vCPUs (AMD EPYC).", "a core hole of a slab in VASP, in PBEsol and then r²SCAN and then HSE06, 5 runs (118 atoms): 1,316 to 1,963 s each on 16 vCPUs (AMD EPYC, Intel Xeon)."]}